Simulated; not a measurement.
{"formula": "HfTe2", "space_group": "P-3m1", "property": "dilute substitutional solute", "of": {"solute": "Al"}, "method": {"name": "r²SCAN+rVV10 supercell, relaxed in a fixed cell and corrected for its strain", "program": "dft", "known_error": "In pure non-magnetic metals, plain r²SCAN missed 22 measured heats of solution by 0.13 eV on average and up to 0.5, 32 changes of volume by 0.6 Å³ and up to 3.8, with transition metals' the worst, and 18 bindings with a vacancy by 0.07 eV and up to 0.2, and all three heats at saturation were 0.3 to 0.7 eV too high; no compound was checked."}, "notes": ["One atom of Al took the place of one of Hf or Te in a supercell of 54 atoms that repeats every 11.9 Å, and the atoms were relaxed in the fixed cell. Each of two unlike sites was calculated.", "The values leave out spin–orbit coupling."], "values": {"replaces": "Hf", "heat_of_solution_from_its_element_eV": -0.75, "chemical_potential_of_the_replaced_atom_for_that_heat_from_its_element_eV": -2.89, "heat_of_solution_at_saturation_eV": 0.52, "change_of_volume_Å3_per_solute_atom": -1.5}, "structure": {"cell": {"a": 3.977, "c": 6.758}, "sites": [["Hf", "1a", 0, 0, 0], ["Te", "2d", "1/3", "2/3", 0.2579]], "relaxed_in": "r²SCAN+rVV10", "starting_structure": "a calculated one from the Materials Project"}, "ground_state": {"method": "r²SCAN+rVV10", "program": "dft", "energy_above_hull_meV_per_atom": 0, "magnetic_order": "none"}, "notes_on_the_results": {"notes": ["Its heat of solution on Hf is −0.75 eV, counted from fcc Al (space group Fm-3m), so dissolving it gives off heat. That is for the growth of the host that favours the solute most, with a chemical potential, counted from the element at 0 K, of −2.89 eV for Hf, in equilibrium with solid HfTe₅ from the Materials Project. The heat would be 2.34 eV on Te, in the growth that favours each. So those differences needn't be site preferences. The Al prefers the site of Hf to that of Te by 4.35 eV where the host is grown poorest in Hf, and the site of Hf to that of Te by 0.58 eV where it is poorest in Te. At saturation the heat on Hf is 0.52 eV, with chemical potentials, counted from the elements at 0 K, of −1.27 eV for Al and −2.89 eV for Hf, in equilibrium with solid Al₂Te₃ from the Materials Project and solid Al₂Te₅ from the Materials Project. The higher the heat at saturation, the less dissolves.", "With the Al on Hf, relaxing moves the nearest atoms: 6 Te by 0.07 Å inwards. The Al stays on the site, and as nearest neighbours has 6 Te at 2.82 Å. By the cell's stress and the host's bulk modulus, each atom of Al would shrink the crystal by 1.5 Å³, or 5% of a mean atom's volume. This state has no moments, and no run started with one on the solute.", "On Te the Al would change the volume by −10.1 Å³, and has 3 Hf at 2.96 Å.", "No site between the atoms was calculated. Each cell was relaxed again after the Al had been pushed 0.3 Å off its place, so that no symmetry could hold it. That gained no more than 0.02 eV. A lower form may still have been missed. Zero-point motion and the entropy of vibrations are left out.", "The remaining notes are on the crystal's structure and ground state.", "Spin–orbit coupling takes the ground state's density of states at the Fermi level from 0.12 to 0.21 per eV per atom."]}, "run_times": {"this_property": ["Choice of a supercell: 3 s on 16 vCPUs (Intel Xeon).", "r²SCAN+rVV10 single point (3 atoms, 2,250 k-points): 9 s on 4 vCPUs (AMD EPYC 9R45).", "r²SCAN+rVV10 single point, 2 runs (3 atoms, 2,250 k-points): 16 s each on 4 vCPUs (AMD EPYC).", "r²SCAN+rVV10 single point, 2 runs (54 atoms, 5×5×5 k-mesh): 88 s to 2.5 min each on 16 vCPUs (AMD EPYC).", "r²SCAN+rVV10 relaxation in a fixed cell, 6 runs (54 atoms, 18 k-points): from 30 s (4 steps) to 2.6 min (6 steps) on 16 vCPUs (AMD EPYC), summing to 8.8 min.", "Together these used 3.5 vCPU-hours.", "Its runs, timed or not, include those on the perfect crystal, but not any shared ones behind its elements' energies and its competing phases."]}}